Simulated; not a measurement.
{"formula": "RhPd2In3", "space_group": "P4/mmm", "property": "orbital make-up of the electronic states", "method": {"name": "r²SCAN, with Löwdin's projections of the states", "program": "our DFT code", "known_error": "In our tests on 61 crystals, our DFT code and VASP agreed within 0.05 eV on a centre and 1 point on a share nine times in ten, but another choice of orbitals often changes a share by 10 to 60% of itself, and typically moves a centre by 0.1 eV, or by 0.3 for an early metal's d and 0.7 for a metal's p."}, "notes": ["Our DFT code projects the states on free atoms' orbitals, made orthogonal by Löwdin's method, and our own script averages over energy, so counts and shares are approximate.", "A shell's centre is the mean energy of the middle 80% of its filled states, over all its element's atoms, and its marks are the means around their 10% and 90% points. Its count includes its share of the bonds, so a formally empty shell has one too.", "Energies are from the Fermi level, and states are counted down to −12 eV, or −17 for In 5s and In 5p. A shell may have gaps between its marks, so its centre is a mean and needn't be a level. Weight in a distant band can pull a mark far out, and the centre too.", "Densities of states are of both spins, and are converged to about 5%, except beside narrow peaks and in dips. Those at the Fermi level are averaged over about 0.1 eV, so beside a steep edge they take in its tail.", "The rest of the states lies in shells that aren't named, such as most elements' outer s, or in no orbital, as between the atoms. Most metals' empty p shells aren't projected on, so their neighbours' counts and shares take in part of that weight.", "These states are calculated without spin–orbit coupling, which would split In 5p."], "caution": "The crystal's structure or ground state is in some doubt; see the notes after the results.", "values": {"filled_shells": {"Rh 4d": {"electrons_per_atom": 8.5, "centre_eV": -2.52, "lower_mark_eV": -4.5, "upper_mark_eV": -1.2}, "Pd 4d": {"electrons_per_atom": 9.4, "centre_eV": -3.39, "lower_mark_eV": -5.0, "upper_mark_eV": -2.0}, "In 5s": {"electrons_per_atom": 1.0, "centre_eV": -6.94, "lower_mark_eV": -9.2, "upper_mark_eV": -3.3}, "In 5p": {"electrons_per_atom": 2.0, "centre_eV": -4.04, "lower_mark_eV": -7.8, "upper_mark_eV": -0.8}}, "states_at_the_fermi_level_per_eV_per_atom": 0.42, "mean_states_per_eV_per_atom_in_ranges_from_the_fermi_level": {"−1.5 to 0 eV": 0.39, "−0.3 to 0 eV": 0.37, "0 to 0.3 eV": 0.43, "0 to 1.5 eV": 0.31}, "shares_at_the_fermi_level_percent": {"Rh 4d": 35, "In 5p": 34, "Pd 4d": 17, "In 5s": 7, "the rest": 7}, "states_at_the_fermi_level_per_eV_per_atom_of_its_element": {"Rh 4d": 0.88, "Pd 4d": 0.21, "In 5s": 0.058, "In 5p": 0.28}}, "structure": {"cell": {"a": 3.201, "c": 10.024}, "sites": [["Rh", "1a", 0, 0, 0], ["Pd", "2g", 0, 0, 0.3291], ["In", "1d", 0.5, 0.5, 0.5], ["In", "2h", 0.5, 0.5, 0.162]], "relaxed_in": "r²SCAN", "starting_structure": "a calculated one from the Alexandria database"}, "ground_state": {"method": "r²SCAN", "program": "our DFT code", "energy_above_hull_meV_per_atom": 14, "magnetic_order": "ferromagnetic", "kind_of_order_is_decided_in_this_method": false}, "notes_on_the_results": {"notes": ["Within 1.5 eV of the Fermi level the density of states, per eV and atom and averaged over about 0.1 eV, is highest (0.58) at the lower end of that range. Within 1.5 eV of the Fermi level it is lowest (0.22) at +1.40 eV.", "The remaining notes are on the crystal's structure and ground state.", "The magnetic order is undecided, since the lowest states are too close to rank with confidence. DFT often gives a metal weak moments that the real one lacks, so this one's may not be real."]}, "run_times": {"this_property": ["Our DFT code, r²SCAN single point with density of states (6 atoms, 484 k-points, 2,800-point k-mesh for the density of states, spin-polarised): 27 s on 16 vCPUs (AMD EPYC)."]}}